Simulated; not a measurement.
{"formula": "Mg6Pd2Au", "space_group": "P4_2/mnm", "property": "plasma frequency and Fermi velocity", "method": {"name": "r²SCAN", "program": "The DFT code and BoltzTraP2 26.3.1", "known_error": "In our tests on 28 metals, its plasma frequencies missed the measured ones by 13% in the median and were mostly too high, most of all in the magnets Fe and FeSn, at 1.7 and 2.6 times the measured."}, "notes": ["BoltzTraP2 interpolated the bands from 1080 irreducible k-points. The sums over the Fermi surface are at 300 K, without spin–orbit coupling. The plasma frequency is Drude's, unscreened. All electrons are taken to have one mean free path λ, which isn't calculated. Correlations that make electrons heavier are left out."], "values": {"plasma_frequency_eV": 5.29, "rms_fermi_velocity_1e5_m_per_s": 8.38, "resistivity_times_mean_free_path_1e-16_ohm_m2": 15.5, "lowest_plasma_frequency_eV": 5.02, "highest_plasma_frequency_eV": 5.79, "resistivity_times_mean_free_path_along_best_axis_1e-16_ohm_m2": 13.1, "resistivity_times_mean_free_path_along_worst_axis_1e-16_ohm_m2": 17.1}, "structure": {"cell": {"a": 8.57, "c": 4.42}, "sites": [["Mg", "4f", 0.3698, 0.3698, 0], ["Mg", "8i", 0.026, 0.3157, 0], ["Pd", "4g", 0.3016, 0.6984, 0], ["Au", "2a", 0, 0, 0]], "relaxed_in": "r²SCAN", "starting_structure": "a calculated one from the Alexandria database"}, "ground_state": {"method": "r²SCAN", "program": "dft", "energy_above_hull_meV_per_atom": 46, "magnetic_order": "none"}, "notes_on_the_results": {"notes": ["The plasma frequency is 5.02 eV in the ab plane and 5.79 along c, with a root mean square of 5.29. On their own k-mesh, these sums have 0.27 states per eV and atom at the Fermi level.", "The resistivity times λ is 17.1 × 10⁻¹⁶ Ω m² in the ab plane and 13.1 along c, with a harmonic mean of 15.5."]}, "run_times": {"this_property": ["r²SCAN single point with band energies, 10 runs (18 atoms, 160 k-points): from 9 s (bands at 80 k-points) to 46 s (bands at 180 k-points) on 16 vCPUs, summing to 3.8 min.", "BoltzTraP2, band interpolation and Boltzmann transport, 5 runs (18 atoms, 10 bands): from 8 s (80 irreducible k-points) to 16 s (1,080 irreducible k-points) on 4 vCPUs (AMD EPYC), summing to 53 s.", "Together these used 65 vCPU-minutes."]}}